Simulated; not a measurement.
{"kind": "the pinning of a ferroelectric domain wall by a point defect", "material": "GaN", "phase": "wurtzite (P6₃mc), whose non-polar parent has flat hexagonal layers. That phase is assumed, and needn't be the stable one, nor switch in practice", "condition": "on its own relaxed lattice", "wall": "180° wall on (10-10), the zigzag inversion boundary IDB*", "defect": "Ta in place of Ga, with a charge of +2", "site": "at (0.333, 0.667, 0) of the non-polar parent's cell", "method": "Plane-wave PAW DFT at 0 K, with no applied field and no zero-point energy, in our DFT code, whose builds are named with the runs below. The main method is r²SCAN+rVV10, on whose forces the structures were relaxed. The periodic cell has 216 sites and two walls, and is 25 Å long. Its vectors are held at the clean cell's, midway through a step. The defect repeats every 9.5 Å along the wall, one to 99 Å², and every energy is for that area. A uniform background balances its charge, with no correction. Its images make a charged sheet, whose field can attract a wall that is more polarisable than a domain. One wall was put at 4 places, 2.8 Å apart. At each, the defect began on its own site, wherever the switching had carried that, and its diffusion wasn't searched. Deep in a domain the defect lies 7.3 Å or more from either wall. Each time DFT relaxed it, the learned potential PET-MAD then relaxed 11 shaken copies, and DFT tried the lowest other forms that it found, and those from the wall's other places, if any. A wall's stated distance leaves out any slide or lean of under a fifth of a step. At its lowest place, the host's moves and any empty site count from a clean cell whose wall lies only about there, which can shift them by 0.1 Å or more. A climbing elastic band joins each place to the next. It began on the clean wall's path, and on another too where PET-MAD found a lower one from other orders of the moving rows. The wall was held flat, so that all the rows of atoms in one plane reverse together, and PET-MAD proposed the band's steps. A wall that moves row by row meets lower barriers. The values in r²SCAN, PBEsol, LDA and HSE06 are single points on the main method's structures, stretched to each one's own lattice, which tend to agree better than separate relaxations would. Our DFT code's energies are on a shifted 2×2×1 k-mesh, at a cutoff of 540 eV (510 in HSE06). Its search for lower electronic states was on for each of those points, which were closed shells, without spin.", "numerical_checks": "For 55 cases in AlN, GaN and ZnO, a cell of 1.5 or 2 times the area, with longer columns, changed 54 bindings by 0.012 eV on average (7% of their mean size, and 0.15 eV at most, though some under 0.04 eV rose by half or more), and one by 0.22 eV, or 46% (GaN's N vacancy with a charge of +3, which took another form in the wider cell). But the barrier through the defect, less the clean wall's, fell in 46 of the 47 that have one, on average by about 100% of its mean size, and in nine enough to change its sign. For three defects in PbTiO₃, at 2.25 times the area, those two changes were 27% and 87%. For six at HfO₂'s Pbca wall, at twice the area, they were 7% and 104%, and for a charged vacancy the second changed sign. At another of HfO₂'s (010) walls three bindings fell by 8 to 38%, most for a charged vacancy that had held the wall partway through a step. So barriers, and such bindings, hold only for the cell that is named. Other walls of fluorites, and the niobates, hadn't been compared so. In 16 cases VASP's bindings on the same structures differed by 4% on average. Three times as many shaken copies changed none of 15 defects in AlN, HfO₂ and PbTiO₃ by over 1 meV, but shakes can miss a lower form altogether. Only fluorites can have had such starts, and the method says if they did. ", "series": ["The 180° wall on (10-10), the zigzag inversion boundary IDB*, in GaN, on its own relaxed lattice, with a defect at (0.333, 0.667, 0) of the non-polar parent's cell, in a supercell of 216 sites, changing the defect"], "lab_check": "No measured barrier or binding energy was found, nor any directly measured wall energy, so those are unchecked. The main method met five of six marks on walls' structure and gap, which were set beforehand. At GaN's (10-10) wall one domain's Ga layers lie 7.5 pm along c from the other's N layers, against a measured 8 ± 1 (7% less), and the wall expands by 4.7 pm, against 0 ± 4, which is the miss (1.7% of the planes' spacing; Labat et al., doi:10.1021/acsnano.5b03857). That plane is lower than (11-20), as is seen. The gap there is unchanged within 0.4%, where luminescence suggests a fall of 0.55% (arXiv:1607.04036). That met its mark only barely, so small changes of a gap shouldn't be trusted. In GaN with 31% Sc, the steps between facing columns are 2% larger for the metals, and 15% smaller for N, than those imaged in a film that its authors modelled at that share (arXiv:2312.08645).", "frame": "The wall lies in the xy plane, with the domain A above it and B below, and a step moves it upwards, so that B grows. From the non-polar parent, A's cations are shifted against its anions towards +x, and B's towards −x, and at a 90° wall both towards +z as well. A row is a line of atoms along x.", "meanings": "The binding energy is how far the lowest of the wall's places lies below the defect deep in the domain that it prefers. It's about zero or negative for a defect that repels the wall. The highest climb is the largest rise from any place to a later one as the wall passes, where steps beyond those calculated are taken to have the clean barrier.", "binding_energy_eV": {"r²SCAN+rVV10": 0.204, "r²SCAN": 0.202, "PBEsol": 0.199, "LDA": 0.204, "HSE06": 0.2}, "energy_deep_in_B_less_that_deep_in_A_eV": {"r²SCAN+rVV10": 0.0, "r²SCAN": 0.0, "PBEsol": 0.0, "LDA": 0.0, "HSE06": 0.0}, "clean_wall's_barrier_eV": {"r²SCAN+rVV10": 3.439, "r²SCAN": 3.418, "PBEsol": 3.305, "LDA": 3.459, "HSE06": 3.425}, "barrier_of_the_step_through_the_defect_upwards_and_downwards_eV": {"r²SCAN+rVV10": [2.709, 2.925], "r²SCAN": [2.7, 2.918], "PBEsol": [2.57, 2.77], "LDA": [2.682, 2.875], "HSE06": [2.679, 2.897]}, "highest_climb_to_pass_the_defect_upwards_and_downwards_eV": {"r²SCAN+rVV10": [3.708, 3.644], "r²SCAN": [3.685, 3.62], "PBEsol": [3.552, 3.504], "LDA": [3.712, 3.662], "HSE06": [3.697, 3.625]}, "agreement": "The methods agree on the sign of the defect's binding energy to the wall, and span 2% of the largest value. The methods agree on the sign of the barrier of the step through the defect, as the mean of its two directions, less the clean wall's, and span 10% of the largest value. The methods agree on the sign of the highest climb to pass the defect, in the harder direction, less the clean wall's barrier, and span 9% of the largest value.", "as_the_wall_passes": {"states": ["defect deep in A", "wall 3.7 Å below the defect", "top of band 1", "wall 0.9 Å below the defect", "top of band 2", "wall 1.8 Å above the defect", "top of band 3", "wall 4.6 Å above the defect", "defect deep in B"], "energies_eV": {"r²SCAN+rVV10": [0.0, 0.058, 3.338, 0.011, 2.72, -0.205, 3.503, -0.027, 0.0], "r²SCAN": [0.0, 0.058, 3.323, 0.017, 2.716, -0.202, 3.483, -0.027, 0.0], "PBEsol": [0.0, 0.052, 3.198, 0.001, 2.571, -0.199, 3.353, -0.025, 0.0], "LDA": [0.0, 0.053, 3.348, -0.011, 2.671, -0.204, 3.508, -0.025, 0.0], "HSE06": [0.0, 0.062, 3.339, 0.017, 2.697, -0.2, 3.497, -0.027, 0.0]}}, "in_r²SCAN+rVV10": {"clean_wall_energy_mJ_per_m2": 343, "single_domain": {"lattice_Å": {"a": 3.177, "c": 5.174}, "change_of_polarisation_as_the_wall_passes_by_Berry_phases_µC_per_cm2": 268.4}, "deep_in_A": {"Ta in place of Ga": {"distances_to_the_nearest_counter_ions_Å": [1.94, 1.94, 1.94, 1.95, 3.17], "Bader_charge": 2.53}, "furthest_move_of_a_host_atom": "Ga, by 0.09 Å"}, "deep_in_B": {"Ta in place of Ga": {"distances_to_the_nearest_counter_ions_Å": [1.94, 1.94, 1.94, 1.95, 3.17], "Bader_charge": 2.53}, "furthest_move_of_a_host_atom": "Ga, by 0.09 Å"}, "at_the_lowest_of_the_wall's_places": {"Ta in place of Ga": {"distances_to_the_nearest_counter_ions_Å": [1.93, 1.93, 1.95, 1.95, 3.18], "Bader_charge": 2.53}, "furthest_move_of_a_host_atom": "Ga, by 0.10 Å"}}, "from_the_last_filled_level_to_the_first_empty_one_on_the_k-mesh_deep_in_A_deep_in_B_and_at_the_lowest_place_eV": {"about": "The charged sheet bends the bands across this cell, which can narrow these by 1 eV or more, and in a squat cell its images can widen them. So they're neither the crystal's gap nor a lone defect's level.", "r²SCAN+rVV10": [2.68, 2.68, 2.73], "HSE06": [3.5, 3.51, 3.56], "with_the_walls_and_no_defect": {"r²SCAN+rVV10": 3.28, "HSE06": 4.11}}, "structure_in_r²SCAN+rVV10": {"about": "The atoms within 3.9 Å of the defect at the lowest of the wall's places, in Å from it.", "atoms": ["Ta 0.000 0.000 0.000", "N 0.599 -1.598 0.898", "N 0.598 1.598 0.898", "N 0.610 0.000 -1.852", "N -1.952 0.000 -0.014", "N 3.183 0.000 -0.007", "Ga -2.627 1.634 0.898", "Ga -2.627 -1.634 0.898", "Ga 2.623 0.000 -1.881", "Ga -0.035 3.229 -0.020", "Ga -0.035 -3.229 -0.020", "Ga 2.672 -1.609 0.914", "Ga 2.672 1.610 0.914", "Ga -0.041 1.638 -2.819", "Ga -0.041 -1.638 -2.819", "Ga -2.653 0.000 -1.923", "Ga 0.709 1.601 2.910", "Ga 0.709 -1.601 2.910", "N 0.051 0.000 3.709", "N 0.611 -3.175 -1.840", "N 0.611 3.175 -1.840", "N -1.963 3.177 -0.020", "N -1.963 -3.177 -0.020", "N -1.977 -1.590 -2.764", "N -1.977 1.590 -2.764"]}, "run_times": ["r²SCAN+rVV10 relaxation of the unit cell in our DFT code, with starts or steps proposed by the learned potential PET-MAD, and its Berry phases (4 atoms): 25 s on 8 vCPUs (AMD EPYC).", "r²SCAN+rVV10 relaxations and elastic bands of a clean wall in our DFT code, with starts or steps proposed by the learned potential PET-MAD (36 atoms): 317 s on 8 vCPUs (AMD EPYC).", "r²SCAN+rVV10 single points in our DFT code, with a search for lower electronic states (36 atoms): 57 s on 8 vCPUs (AMD EPYC).", "r²SCAN+rVV10 relaxations and elastic bands of the clean wall in the defect's cell, in our DFT code, with starts or steps proposed by the learned potential PET-MAD (216 atoms): 1,372 s on 32 vCPUs (AMD EPYC).", "r²SCAN+rVV10 relaxations of the defect with the wall at one place, in our DFT code, with starts or steps proposed by the learned potential PET-MAD, 6 runs (216 atoms): 159 to 231 s each on 16 vCPUs (AMD EPYC, Intel Xeon).", "r²SCAN+rVV10 relaxations in our DFT code, where the defect's forms at the wall's places differed, from each other's: 7 s on 16 vCPUs (AMD EPYC).", "r²SCAN+rVV10 elastic bands of one step of the wall, in our DFT code, with starts or steps proposed by the learned potential PET-MAD, 3 runs (216 atoms): 1,085 to 2,007 s each on 16 vCPUs (AMD EPYC).", "r²SCAN+rVV10 single points in our DFT code, with a search for lower electronic states, 2 runs (216 atoms): 288 to 1,063 s each on 16 vCPUs (AMD EPYC).", "r²SCAN relaxation of the unit cell in our DFT code, with starts or steps proposed by the learned potential PET-MAD, and its Berry phases (4 atoms): 25 s on 8 vCPUs (AMD EPYC).", "r²SCAN single points in our DFT code, with a search for lower electronic states, 2 runs (216 atoms): 179 to 862 s each on 16 vCPUs (AMD EPYC).", "PBEsol relaxation of the unit cell in our DFT code, with starts or steps proposed by the learned potential PET-MAD, and its Berry phases (4 atoms): 22 s on 8 vCPUs (AMD EPYC).", "PBEsol single points in our DFT code, with a search for lower electronic states, 2 runs (216 atoms): 154 to 488 s each on 16 vCPUs (AMD EPYC).", "LDA relaxation of the unit cell in our DFT code, with starts or steps proposed by the learned potential PET-MAD, and its Berry phases (4 atoms): 28 s on 8 vCPUs (AMD EPYC).", "LDA single points in our DFT code, with a search for lower electronic states, 2 runs (216 atoms): 149 to 362 s each on 16 vCPUs (AMD EPYC).", "HSE06 relaxation of the unit cell in our DFT code, with starts or steps proposed by the learned potential PET-MAD (4 atoms): 28 s on 8 vCPUs (AMD EPYC).", "HSE06 single points in our DFT code, with a search for lower electronic states, 2 runs (216 atoms): 109 to 238 s each on one H200."]}